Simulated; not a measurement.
{"material": "amorphous Hf₇₄Ti₂₆ oxide", "nominal_atomic_percent": {"Hf": 24.67, "O": 66.67, "Ti": 8.67}, "how_its_cells_were_made": "The learned potential PET-MAD-S 1.6 cooled 6 melts of about 102 atoms (starting temperature 4100 to 4500 K) at 90 to 99 K/ps, with its pressure corrected to DFT's, to 45% of their starting temperature, and then to 300 K in a few ps. VASP, in r²SCAN+rVV10 without spin, then relaxed each glass's atoms and volume at 0 K. Springs kept the hot anions from pairing. So fast a quench leaves more disorder than a real glass has, and the composition may really crystallise or unmix.", "cell": "Number 4 of 6. One cell's values scatter about the glass's.", "atoms_in_the_cell": {"Hf": 25, "O": 68, "Ti": 9}, "structure": {"method": "A learned potential's quench, last relaxed in r²SCAN+rVV10 by our DFT code.", "cubic_cell_side_angstrom": 10.586, "positions_angstrom": {"Hf": [[4.74, 4.35, 1.74], [7.74, 0.5, 6.3], [0.42, 5.24, 9.51], [0.69, 10.06, 6.25], [7.69, 10.0, 9.57], [6.36, 8.98, 3.4], [0.32, 2.41, 1.21], [9.5, 7.83, 8.04], [9.04, 6.66, 3.91], [5.7, 7.07, 0.25], [2.49, 7.6, 0.27], [1.23, 6.75, 5.82], [8.1, 4.21, 1.52], [3.01, 2.71, 9.66], [1.12, 9.55, 2.95], [3.96, 6.03, 8.15], [6.25, 5.33, 4.95], [6.1, 2.14, 9.95], [5.73, 1.85, 3.81], [9.88, 1.73, 4.17], [3.85, 10.03, 8.91], [7.57, 4.93, 8.59], [9.62, 7.74, 0.98], [2.55, 1.9, 3.84], [4.86, 2.64, 6.88]], "O": [[7.65, 0.94, 0.39], [7.48, 4.74, 6.56], [2.91, 7.37, 6.91], [10.33, 7.98, 3.01], [6.42, 5.43, 1.18], [8.85, 6.12, 1.98], [2.39, 6.35, 4.16], [8.38, 1.15, 8.23], [10.25, 8.18, 6.1], [1.94, 4.98, 6.47], [7.16, 8.25, 10.41], [0.63, 6.65, 0.45], [2.06, 3.2, 0.71], [5.38, 6.44, 6.43], [7.58, 3.6, 10.24], [8.1, 4.74, 4.07], [4.22, 7.6, 9.51], [0.36, 6.49, 7.87], [9.04, 6.2, 9.58], [4.72, 3.64, 10.41], [1.09, 0.55, 4.48], [9.49, 0.09, 5.44], [6.92, 9.44, 5.35], [10.13, 5.69, 5.24], [7.69, 0.96, 3.82], [4.56, 8.34, 4.45], [9.03, 2.55, 2.33], [5.45, 7.89, 2.11], [9.45, 3.9, 7.92], [0.2, 3.2, 5.45], [2.41, 5.82, 9.49], [10.58, 9.72, 8.08], [2.62, 8.31, 2.32], [7.77, 9.37, 7.62], [0.75, 9.18, 0.89], [6.41, 3.09, 2.22], [4.41, 1.4, 0.52], [5.88, 1.17, 5.87], [7.22, 7.21, 4.51], [5.84, 5.78, 9.08], [2.24, 0.69, 9.61], [9.48, 8.94, 9.92], [5.01, 8.98, 7.26], [4.11, 0.58, 3.86], [6.37, 3.07, 8.15], [3.99, 2.98, 3.01], [8.46, 2.43, 5.61], [2.94, 2.41, 5.82], [3.73, 6.17, 1.29], [3.73, 3.98, 7.97], [1.83, 8.79, 4.96], [10.04, 4.03, 0.43], [10.39, 1.24, 10.12], [1.23, 3.39, 8.71], [2.25, 0.57, 2.13], [2.05, 8.79, 9.25], [3.84, 9.45, 0.38], [10.07, 0.36, 2.44], [5.5, 3.5, 5.12], [5.85, 0.01, 9.35], [0.5, 1.47, 7.25], [8.11, 9.16, 2.24], [0.86, 2.73, 3.11], [4.94, 5.56, 3.47], [2.74, 10.16, 6.98], [4.25, 1.49, 8.44], [5.94, 0.11, 2.36], [7.8, 6.95, 7.42]], "Ti": [[6.56, 8.06, 6.58], [0.79, 10.05, 9.76], [3.56, 8.83, 6.0], [1.56, 3.3, 6.72], [9.06, 4.13, 5.87], [4.05, 0.12, 1.66], [8.18, 0.45, 2.1], [3.72, 7.02, 3.2], [9.97, 2.1, 8.48]]}}, "density": {"method": "The volume that VASP's r²SCAN+rVV10 gave after the learned potential's quench.", "known_error": "It was 4% from the measured density (root mean square) in 45 oxide glasses and dense films.", "g_per_cm3": 8.37}, "thermal_conductivity": {"method": "Calculated by the harmonic theory of Allen and Feldman, in r²SCAN+rVV10 without spin, by our plane-wave PAW DFT code. That relaxed the cell's atoms again at its volume, to 0.003 eV/Å, and found its force constants by perturbation theory, at 500 eV and Γ. They were interpolated to 4×4×4 wavevectors, with the long-ranged forces of the Born charges. A mode's diffusivity sums its couplings to the others by the heat flux, and we gave that sum's delta function a Gaussian's standard deviation of 1.1 meV, which is four spacings of the lower half of the modes. The modes have Bose–Einstein statistics, and the structure is frozen at every temperature. Anharmonicity, the long free paths of sound waves, any electrons' heat and a film's interfaces are left out.", "known_error": "It usually reads low, and it failed its check on films. For about 55 bulk oxide glasses at room temperature, it gave a median 0.8 of the measured value, and 0.65 to 1.1 for eight in ten. About a quarter of those were measured as diffusivities, which we multiplied by our own heat capacities. For 19 oxide and nitride films the median was 0.8 too, but that range was 0.5 to 1.6, and it predicted the changes between one laboratory's films no better than assuming none. In–Zn and In–Ga–Zn oxides read 0.45 to 0.75, and no oxide of Hf or Zr could be checked. Other temperatures are nearly unchecked, and the cold values can be much lower still, as Si₃N₄'s was at 100 K.", "at_300_k_w_per_m_k": 0.924, "along_x_y_and_z_at_300_k_w_per_m_k": [0.926, 0.928, 0.919], "by_temperature_w_per_m_k": {"100 K": 0.423, "150 K": 0.605, "200 K": 0.746, "250 K": 0.849, "300 K": 0.924, "400 K": 1.02, "500 K": 1.07, "600 K": 1.1}}, "dielectric_response": {"method": "Perturbation theory in r²SCAN+rVV10 by our DFT code, on a shifted 2×2×2 mesh, with the ions' part from the harmonic modes at Γ. One soft mode can dominate that part in a cell.", "known_error": "These weren't themselves checked against measurements. In 356 oxide cells both constants were a median 2% above those of a method in VASP, whose static constant erred by about 25% against measured oxides. That one was 1.6 to 1.8 times too high for five of nine films with much La or Zr, and only 0.4 to 0.6 of the four highest measured constants, those of Nb₂O₅, SrTa₂O₆, LaLuO₃ and a bismuth borate.", "electronic_dielectric_constant": 4.81, "static_dielectric_constant": 25.9, "mean_born_charges_e": {"Hf": 5.23, "O": -2.55, "Ti": 4.77}}, "run_times": ["r²SCAN+rVV10 relaxation, perturbation theory with a field and Allen–Feldman sums in our DFT code (102 atoms): 858 s on 16 vCPUs (AMD EPYC)."]}